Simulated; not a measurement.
{"formula": "RuAl6", "space_group": "Cmcm", "property": "surface energy and work function", "of": {"face": "(1 1 1)", "termination": "Al, with Al at 0.21 Å and 2 Al at 0.45 Å beneath it as cut"}, "method": {"name": "r²SCAN on a slab", "program": "dft", "known_error": "In our r²SCAN tests, work functions were 0.2 eV too low on average and up to 0.7 (37 faces of 16 crystals), and five elements' mean surface energies within 21% of measurement; compounds' are untested."}, "notes": ["The surface stress is rough: in our test on one face of a metal, it went from 0.8 to 1.9 N/m with the mesh and the thickness.", "The cut breaks 31.7 Al–Al (2.56 to 2.96 Å) and 7.9 Ru–Al (2.56 to 2.62 Å) bonds per nm², for the two new faces together.", "The slab is bare and stoichiometric. A learned potential (PET-OMat) chose its cut and starting positions, from which r²SCAN relaxed it. A reconstruction may have been missed, and no other thickness was tried."], "structure": {"cell": {"a": 7.465, "b": 6.505, "c": 8.945}, "sites": [["Ru", "4c", 0, 0.0349, 0.25], ["Al", "8e", 0.1806, 0, 0], ["Al", "8f", 0, 0.3577, 0.0988], ["Al", "8g", 0.1805, 0.7007, 0.25]], "relaxed_in": "r²SCAN", "starting_structure": "a calculated one from the Materials Project", "slab": {"atoms": 42, "thickness_A": 12.9, "surface_cell": {"a": 4.95, "b": 10.22, "gamma": 86.2}}}, "values": {"surface_energy_J_per_m2": 1.17, "work_function_eV": 4.32, "tensile_surface_stress_averaged_over_directions_N_per_m": 2.0, "outer_atoms_move_out_from_slab_middle_A": {"Al": -0.16}}, "ground_state": {"method": "r²SCAN", "program": "dft", "energy_above_hull_meV_per_atom": 0, "magnetic_order": "none"}, "run_times": {"this_property": ["The learned potential PET-OMat, screening and relaxations of candidate slabs, 3 runs (at most 112 atoms): from 60 s (1 face) to 4.3 min (13 faces) on 16 vCPUs (Intel Xeon), summing to 6.5 min.", "r²SCAN relaxation in a fixed cell, 6 runs (cell with vacuum): from 1.8 min (28 atoms, 64 k-points, 3 steps) to 10 min (56 atoms, 30 k-points, 5 steps) on 16 vCPUs, summing to 32 min.", "r²SCAN single point, 11 runs: from 15 s (14 atoms, 968 k-points) to 1.9 min (56 atoms, 72 k-points, cell with vacuum) on 16 vCPUs, summing to 9.1 min.", "Together these used 13 vCPU-hours.", "These runs were for 6 cuts of its faces together."]}}